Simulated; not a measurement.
{"formula": "Co6AuP4", "space_group": "P-6m2", "property": "Mössbauer parameters", "of": {"nucleus": "197Au"}, "method": {"name": "r²SCAN", "program": "dft", "known_error": "Those of linear gold(I) were 11 to 38% too small, and those of square-planar gold(III) up to 1.9 mm/s off, most of all where the measured one is near zero. These runs use the DFT code's usual PAW data, as the ground state did."}, "notes": ["The hyperfine field rests on the calculated magnetic order, leaves out its orbital and dipolar parts, which can be as large, and isn't given as a value. It has hardly been tested at this nucleus, and may be several times off.", "Spin–orbit coupling is left out, which can move the gradients at and beside Au. In our tests it moved some heavy elements' by next to nothing, and Bi's in Bi₂Se₃ by over half.", "The gradients are those of the magnetic state, whose order, uneven filling of the orbitals or slight distortion can give a site a gradient or an asymmetry that the structure's symmetry forbids.", "The remaining notes are on the crystal's structure and ground state.", "r²SCAN puts the magnetic metals Cr, Fe and Co too low in energy beside many of their compounds, so one that has been made can seem unstable, most of all where that element is among its competing phases.", "r²SCAN can give a metal moments that are too large, or that the real one lacks, and can choose the wrong order."], "caution": "The crystal's structure or ground state is in some doubt; see the notes after the results.", "values": {"sites": {"Au": {"isomer_shift_mm_per_s": null, "quadrupole_splitting_mm_per_s": 0.59, "Vzz_1e21_V_per_m2": 5.54, "asymmetry": 0.02, "Vzz_axis": "along c", "contact_hyperfine_field_T": null}}}, "structure": {"cell": {"a": 6.582, "c": 3.29}, "sites": [["Co", "3j", 0.5365, 0.4635, 0], ["Co", "3k", 0.1955, 0.8045, 0.5], ["Au", "1a", 0, 0, 0], ["P", "1c", "1/3", "2/3", 0], ["P", "3k", 0.8126, 0.1874, 0.5]], "relaxed_in": "r²SCAN", "starting_structure": "a calculated one from the Open Quantum Materials Database"}, "ground_state": {"method": "r²SCAN", "program": "dft", "energy_above_hull_meV_per_atom": 83, "magnetic_order": "antiferromagnetic", "kind_of_order_is_decided_in_this_method": false}, "notes_on_the_results": {"notes": ["The parameters are for atoms at rest. Velocities are for the γ ray of 77.3 keV. The splitting has the sign of eQVzz, for the ground level's tabulated quadrupole moment Q of +547 mb (Stone, IAEA, INDC(NDS)-0833, 2021).", "At Au the isomer shift comes out as −0.13 mm/s.", "At Au the calculation gives a contact hyperfine field of size 4.2 T.", "By Löwdin's projections in the DFT code, Au's d orbitals hold 9.59 electrons, and dxy + dx²−y² − (dxz + dyz)/2 − dz² is +0.05, with z along the axis of Vzz. These counts move charge from anions to cations, so they compare only between sites with like neighbours, and to about 0.03 electron. A positive imbalance makes Vzz more positive, but uneven p orbitals, which aren't counted, often outweigh it.", "The isomer shift is against a source in Pt, from the density at the nucleus by a straight line that is fitted to the measured shifts of 12 sites. It misses those by nearly a fifth of their range, so the shift isn't given as a value.", "The remaining notes are on the crystal's structure and ground state.", "The magnetic order is undecided, since the lowest states are too close to rank with confidence."]}, "run_times": {"this_property": ["r²SCAN single point with electric field gradients (22 atoms, 784 k-points, spin-polarised): 3.7 min on 16 vCPUs (Intel Xeon).", "r²SCAN single point with electric field gradients on a coarser k-mesh as a check (22 atoms, 432 k-points, spin-polarised): 3.5 min on 16 vCPUs (Intel Xeon).", "r²SCAN single point (22 atoms, 512 k-points, spin-polarised): 2.7 min on 16 vCPUs (AMD EPYC).", "Together these used 2.6 vCPU-hours."]}}